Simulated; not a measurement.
{"material": "amorphous SiO₂/largely crystalline HfO₂ with an oxide layer of 50% Gd and 50% Ta", "family": "dipole layers between amorphous silica and largely crystalline hafnia", "design": {"dopant": "Gd", "codopant": "Ta", "share": 50}, "added_cations_1e14_per_cm2": {"Gd": 3.63, "Ta": 3.63}, "method": "Learned potentials made this structure. NEP89 quenched the two films, and PET-MAD relaxed them, and then, with every mass set to 25 u, melted the middle of the stack at 5000 K, held it at 3200 K for 4.5 ps, cooled it to 1400 K in 9 ps and then to 100 K, and relaxed it. r²SCAN in VASP at 420 eV (PAW, Γ point, dipole correction) then relaxed it for up to 12 steps, towards 0.12 eV/Å. Atoms tagged 0 stayed where the potentials put them, and those tagged 2 moved as one body. A threshold shift is the vacuum step of a blank, which is the same stack with a layer of HfO₂, less this stack's. The learned potential is poor for open 4f shells, so it melted Y in place of Gd, and only the DFT relaxation tells the two apart. There Gd is trivalent, with its 4f electrons held in the core, so their levels are left out of the gap. Our DFT code has no PAW file of Eu, Gd or Yb with 4f in the core, so VASP calculated these cells. The undoped ones are our DFT code's.", "check_against_measurements": "This method missed its check: for six elements, differences between mean shifts were 0.32 V off, where 0.25 was allowed and predicting no change gives 0.44. That supports a large change's direction, and not its size. The other quantities are unchecked. Measured with Gd alone, in other stacks: about −0.35 V from a cap of unknown dose, though +0.11 V without the gate's silicon overlayer (Caraveo-Frescas et al., Applied Physics Letters, 2012).", "limits": "There is no silicon channel, gate metal or fixed charge, and the layer was put at the interface by hand. The potentials have no explicit long-range electrostatics. PET-MAD's energies favour large dipoles more than r²SCAN's do, so it probably exaggerates differences between layers. The slab's free faces can set its gap. The melt's height is fixed by an assumed volume for each oxide, which the added thickness mostly repeats.", "note": "This is one small glass. Its step scatters from glass to glass by 0.6 to 1.2 V, depending on the layer, so only the mean of many is a prediction. A state's shares are of its weight inside VASP's PAW spheres, and another division would give other shares.", "zero_of_the_shifts": "The blank only adds HfO₂ to HfO₂, which should shift nothing, yet its vacuum step lies 0.26 ± 0.05 V from that of the stack with no layer, for an unknown cause. So the zero of these shifts is unsure by about that much, and those from the blank were mostly more negative than the measured ones. This layer's mean shift is negative from the blank and positive from the stack with no layer, so the calculation doesn't show which way it moves a threshold.", "threshold_shift_of_all_cells_V": {"mean": -0.164, "standard_error": 0.07, "cells": 128, "mean_from_the_stack_with_no_layer": 0.1}, "r2SCAN": {"vacuum_step_hafnia_less_silica_eV": -1.111, "slab_gap_eV": 3.204, "highest_filled_state_shares": {"Si": 0.0, "O": 0.94, "Hf": 0.06, "Gd": 0.0, "Ta": 0.0}, "lowest_empty_state_shares": {"Si": 0.03, "O": 0.15, "Hf": 0.01, "Gd": 0.02, "Ta": 0.79}, "threshold_shift_V": -0.156, "largest_force_left_eV_per_angstrom": 0.291, "dopants": {"Gd": {"effective_coordination_number": 4.44, "oxygen_bond_angstrom": 2.226, "share_of_its_oxygens_on_Si": 0.8, "share_of_its_oxygens_on_Hf": 0.27}, "Ta": {"effective_coordination_number": 4.91, "oxygen_bond_angstrom": 1.939, "share_of_its_oxygens_on_Si": 0.45, "share_of_its_oxygens_on_Hf": 0.55}}, "Si_O_Si_bridges": 36, "oxygens_on_one_Si": 24, "O_O_bonds": 0}, "structure_from_the_learned_potentials": {"cell_angstrom": [10.5, 10.5, 30.0], "elements": "Si O Si O O O O O O Si O O Si O O O Si O O O Si O O O Si O O O O O Si O Si Si Si Si Si Si O O O O O Si Si O O O Si O O Si O Si Si O O Si O Si O O O O Si O O O O O Si O O O O Hf O O O O Hf O O Hf O Hf Hf O O O O O Hf O Hf O Hf O Hf Hf Hf O Hf O Hf O Hf O Hf O O Hf O O Hf O Hf O O O O O O Hf Hf Hf Hf O O O O Hf O O O O O O O O O Hf O O O O O Gd Gd Ta Ta O O Ta O Gd O O O O O O O O O O Gd Ta", "tags": "110101100111101110000000111110101111000111001001001010011001101110010001122221121222121211112112111212122211222112112211121112211222222211112212111111111111111111111111", "positions_angstrom": [[8.53, 2.262, 15.457], [7.794, 10.046, 13.112], [9.562, 9.841, 6.782], [1.362, 8.447, 10.006], [8.583, 8.67, 6.174], [1.232, 0.528, 13.352], [2.729, 8.898, 12.863], [3.155, 3.699, 8.338], [9.185, 4.072, 6.078], [5.283, 5.808, 14.275], [3.862, 2.305, 14.188], [3.918, 8.974, 10.524], [7.742, 7.596, 9.914], [2.905, 9.26, 8.07], [4.263, 0.494, 12.377], [6.093, 3.719, 10.384], [1.725, 9.547, 13.962], [1.441, 1.63, 7.773], [7.373, 2.01, 6.257], [2.531, 6.176, 7.787], [7.741, 3.559, 6.708], [5.068, 5.57, 8.067], [2.299, 7.861, 5.847], [6.284, 1.317, 8.528], [3.212, 2.567, 15.676], [1.403, 3.139, 10.131], [2.276, 0.436, 10.269], [5.902, 5.391, 12.764], [6.705, 2.094, 12.54], [8.574, 0.166, 7.799], [7.045, 8.7, 12.461], [7.752, 3.458, 8.364], [2.31, 4.898, 14.1], [6.911, 2.596, 9.427], [6.732, 4.926, 11.406], [8.094, 2.544, 11.894], [7.122, 0.737, 7.272], [2.515, 6.272, 6.17], [0.587, 4.054, 7.793], [5.697, 10.153, 15.009], [6.23, 7.679, 18.127], [3.332, 5.578, 10.169], [2.121, 0.061, 5.869], [1.067, 1.28, 6.204], [0.029, 8.179, 10.855], [4.037, 5.784, 5.693], [10.129, 0.573, 5.87], [9.37, 7.564, 9.9], [3.575, 5.255, 8.622], [0.416, 9.106, 7.294], [7.109, 6.188, 10.454], [7.108, 8.424, 6.873], [0.34, 6.935, 11.875], [5.492, 5.781, 6.507], [1.964, 9.177, 6.744], [7.254, 8.802, 10.863], [7.814, 7.465, 13.092], [1.657, 3.068, 8.509], [7.347, 8.009, 8.433], [4.1, 9.393, 12.078], [10.013, 9.525, 11.64], [6.373, 9.893, 6.714], [4.373, 2.753, 16.738], [2.292, 3.916, 15.428], [2.602, 9.48, 9.673], [0.985, 2.749, 5.495], [1.237, 5.369, 5.622], [8.052, 1.964, 10.388], [6.233, 7.219, 6.241], [6.572, 4.59, 6.181], [0.334, 4.105, 6.192], [5.436, 8.692, 12.674], [7.529, 5.034, 17.834], [2.466, 8.033, 22.684], [0.703, 3.1, 24.5], [4.215, 6.919, 22.971], [5.96, 5.513, 22.486], [9.888, 6.299, 18.491], [4.15, 1.343, 20.824], [7.719, 0.293, 24.436], [5.95, 0.552, 20.274], [4.211, 3.104, 24.498], [0.709, 0.291, 24.442], [4.208, 1.668, 22.973], [4.761, 9.458, 20.085], [0.715, 6.917, 22.978], [9.426, 5.606, 20.385], [7.706, 3.102, 24.496], [9.555, 3.675, 19.873], [6.215, 2.728, 18.886], [9.232, 0.74, 15.11], [4.46, 5.14, 18.447], [9.457, 4.252, 24.073], [7.397, 0.353, 18.635], [5.737, 4.079, 17.36], [2.453, 0.256, 22.488], [9.118, 10.201, 20.451], [0.491, 9.659, 17.246], [8.984, 10.38, 17.31], [2.456, 4.251, 24.073], [2.5, 0.052, 20.407], [5.958, 2.784, 22.678], [0.644, 8.052, 19.072], [4.207, 5.543, 24.439], [0.704, 1.666, 22.971], [4.221, 8.352, 24.5], [8.182, 6.949, 17.578], [0.541, 6.752, 20.756], [5.96, 4.253, 24.067], [7.714, 8.352, 24.497], [5.965, 8.036, 22.676], [5.993, 7.875, 20.127], [1.011, 5.791, 14.459], [9.458, 5.512, 22.492], [0.97, 2.633, 19.275], [7.696, 8.947, 16.476], [9.468, 9.504, 24.069], [9.468, 8.034, 22.684], [0.558, 3.233, 17.528], [0.99, 1.443, 20.928], [7.815, 1.483, 20.853], [0.719, 8.349, 24.505], [3.667, 5.765, 14.018], [5.607, 1.347, 13.947], [8.146, 2.437, 18.998], [7.71, 1.668, 22.967], [5.967, 9.501, 24.068], [7.73, 6.65, 20.64], [7.287, 9.34, 20.722], [5.962, 0.26, 22.486], [7.706, 5.545, 24.445], [7.714, 6.919, 22.972], [4.211, 0.293, 24.441], [2.456, 2.78, 22.688], [9.463, 0.259, 22.481], [2.451, 5.508, 22.49], [0.527, 9.421, 20.545], [6.948, 2.226, 15.158], [2.166, 4.107, 19.935], [9.148, 8.746, 18.749], [0.709, 5.541, 24.45], [2.466, 9.502, 24.073], [2.393, 9.123, 18.876], [9.457, 2.786, 22.679], [9.124, 6.55, 15.914], [9.347, 3.552, 15.036], [2.28, 1.116, 18.666], [1.472, 5.211, 10.979], [2.418, 1.797, 11.889], [3.13, 5.654, 19.599], [5.744, 8.782, 16.233], [2.392, 9.348, 15.389], [5.738, 4.833, 15.459], [2.376, 10.194, 17.162], [4.271, 9.542, 17.14], [9.718, 6.983, 13.866], [2.312, 1.31, 16.116], [0.155, 8.982, 14.104], [8.141, 4.192, 11.91], [8.585, 2.017, 17.072], [2.062, 6.586, 18.453], [9.419, 1.85, 12.564], [5.512, 7.31, 15.056], [4.258, 6.804, 20.714], [9.788, 1.002, 19.005], [2.076, 4.064, 12.714], [0.07, 4.8, 16.307], [9.634, 0.073, 13.216]]}, "structure_after_r2SCAN": {"cell_angstrom": [10.5, 10.5, 30.0], "elements": "Si O Si O O O O O O Si O O Si O O O Si O O O Si O O O Si O O O O O Si O Si Si Si Si Si Si O O O O O Si Si O O O Si O O Si O Si Si O O Si O Si O O O O Si O O O O O Si O O O O Hf O O O O Hf O O Hf O Hf Hf O O O O O Hf O Hf O Hf O Hf Hf Hf O Hf O Hf O Hf O Hf O O Hf O O Hf O Hf O O O O O O Hf Hf Hf Hf O O O O Hf O O O O O O O O O Hf O O O O O Gd Gd Ta Ta O O Ta O Gd O O O O O O O O O O Gd Ta", "tags": "110101100111101110000000111110101111000111001001001010011001101110010001122221121222121211112112111212122211222112112211121112211222222211112212111111111111111111111111", "positions_angstrom": [[8.702, 1.675, 15.492], [7.739, 9.767, 13.095], [9.562, 9.841, 6.782], [1.384, 8.185, 9.936], [8.583, 8.67, 6.174], [1.291, 0.022, 13.37], [2.758, 8.399, 12.76], [3.155, 3.699, 8.338], [9.185, 4.072, 6.078], [5.424, 5.301, 14.352], [4.143, 1.747, 14.257], [3.948, 8.65, 10.446], [7.763, 7.388, 9.852], [2.905, 9.26, 8.07], [4.393, -0.022, 12.405], [6.158, 3.546, 10.434], [1.747, 8.994, 13.896], [1.441, 1.63, 7.773], [7.373, 2.01, 6.257], [2.531, 6.176, 7.787], [7.741, 3.559, 6.708], [5.068, 5.57, 8.067], [2.299, 7.861, 5.847], [6.284, 1.317, 8.528], [3.435, 1.96, 15.724], [1.412, 3.044, 10.12], [2.288, 0.154, 10.342], [6.03, 5.067, 12.817], [6.765, 1.79, 12.485], [8.574, 0.166, 7.799], [7.087, 8.347, 12.469], [7.752, 3.458, 8.364], [2.513, 4.318, 14.177], [6.992, 2.521, 9.426], [6.85, 4.698, 11.437], [8.175, 2.262, 11.892], [7.122, 0.737, 7.272], [2.515, 6.272, 6.17], [0.587, 4.054, 7.793], [5.879, 9.607, 15.04], [6.402, 7.053, 18.107], [3.405, 5.534, 10.184], [2.121, 0.061, 5.869], [1.067, 1.28, 6.204], [0.051, 7.842, 10.751], [4.037, 5.784, 5.693], [10.129, 0.573, 5.87], [9.382, 7.302, 9.78], [3.575, 5.255, 8.622], [0.416, 9.106, 7.294], [7.189, 5.965, 10.46], [7.108, 8.424, 6.873], [0.346, 6.602, 11.769], [5.492, 5.781, 6.507], [1.964, 9.177, 6.744], [7.303, 8.533, 10.884], [7.93, 7.174, 13.117], [1.657, 3.068, 8.509], [7.347, 8.009, 8.433], [4.158, 8.902, 12.032], [10.016, 9.178, 11.559], [6.373, 9.893, 6.714], [4.522, 2.188, 16.848], [2.484, 3.31, 15.477], [2.616, 9.239, 9.672], [0.985, 2.749, 5.495], [1.237, 5.369, 5.622], [8.167, 1.852, 10.328], [6.233, 7.219, 6.241], [6.572, 4.59, 6.181], [0.334, 4.105, 6.192], [5.474, 8.169, 12.633], [7.629, 4.511, 17.791], [2.66, 7.19, 22.596], [0.897, 2.257, 24.411], [4.408, 6.076, 22.883], [6.154, 4.67, 22.397], [10.036, 5.585, 18.442], [4.337, 0.503, 20.736], [7.913, -0.55, 24.348], [6.127, -0.348, 20.224], [4.404, 2.261, 24.41], [0.903, -0.552, 24.354], [4.402, 0.825, 22.885], [4.915, 8.599, 20.063], [0.908, 6.074, 22.89], [9.614, 4.828, 20.302], [7.9, 2.259, 24.407], [9.674, 2.909, 19.796], [6.417, 2.229, 18.859], [9.388, 0.153, 15.105], [4.538, 4.488, 18.587], [9.651, 3.409, 23.984], [7.424, -0.345, 18.523], [5.844, 3.555, 17.442], [2.647, -0.587, 22.4], [9.312, 9.38, 20.399], [0.608, 8.984, 17.176], [9.155, 9.719, 17.245], [2.65, 3.408, 23.985], [2.682, -0.724, 20.327], [6.152, 1.941, 22.59], [0.812, 7.311, 18.977], [4.401, 4.7, 24.351], [0.898, 0.823, 22.882], [4.415, 7.508, 24.411], [8.343, 6.339, 17.541], [0.804, 5.908, 20.666], [6.154, 3.41, 23.979], [7.908, 7.509, 24.409], [6.159, 7.193, 22.588], [6.143, 7.032, 20.105], [1.166, 5.18, 14.388], [9.652, 4.669, 22.404], [1.06, 1.833, 19.2], [7.898, 8.31, 16.438], [9.662, 8.661, 23.98], [9.662, 7.191, 22.596], [0.702, 2.465, 17.459], [1.161, 0.62, 20.851], [7.968, 0.639, 20.79], [0.913, 7.506, 24.417], [3.806, 5.27, 14.13], [5.856, 0.768, 13.879], [8.234, 1.663, 19.005], [7.904, 0.825, 22.878], [6.161, 8.658, 23.98], [7.929, 5.864, 20.6], [7.469, 8.518, 20.61], [6.156, -0.584, 22.397], [7.9, 4.702, 24.357], [7.908, 6.076, 22.884], [4.405, -0.55, 24.353], [2.65, 1.937, 22.599], [9.657, -0.584, 22.393], [2.645, 4.665, 22.401], [0.694, 8.591, 20.488], [7.144, 1.624, 15.109], [2.226, 3.303, 19.866], [9.32, 8.031, 18.683], [0.902, 4.698, 24.362], [2.66, 8.659, 23.985], [2.538, 8.38, 18.776], [9.651, 1.943, 22.591], [9.3, 5.94, 15.896], [9.52, 2.972, 15.105], [2.408, 0.372, 18.612], [1.699, 4.915, 11.205], [2.601, 1.359, 12.046], [3.118, 4.928, 19.696], [5.93, 8.232, 16.261], [2.459, 8.704, 15.293], [5.856, 4.273, 15.494], [2.512, 9.52, 17.081], [4.399, 8.936, 17.125], [9.781, 6.364, 13.815], [2.547, 0.662, 16.066], [0.176, 8.451, 13.986], [8.248, 3.926, 11.973], [8.731, 1.335, 17.086], [2.169, 5.809, 18.38], [9.443, 1.449, 12.572], [5.691, 6.781, 15.093], [4.395, 6.044, 20.726], [9.901, 0.218, 18.974], [2.392, 3.518, 12.77], [0.299, 4.2, 16.384], [9.68, -0.356, 13.158]]}, "run_times": ["melt and quench of 2 cells with the learned potential PET-MAD, 64 runs (168 atoms): 2,312 to 5,656 s each on 4 vCPUs (AMD EPYC, Intel Xeon).", "r²SCAN relaxation in VASP, 128 runs (168 atoms): 1,260 to 5,704 s each on 16 vCPUs (AMD EPYC, Intel Xeon).", "HSE06 single point in VASP, 4 runs (168 atoms): 2,047 to 4,325 s each on 16 vCPUs (AMD EPYC)."]}